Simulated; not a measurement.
{"formula": "SeO2", "space_group": "P4_2/mbc", "property": "the formation energy and the cohesive energy", "method": {"name": "the RPA on formation and cohesion, starting from the crystal as relaxed in r²SCAN+rVV10", "program": "VASP 6.6.1", "as_run": ["VASP calculated the energy by the RPA, with exact exchange, on r²SCAN's orbitals, for the structure that r²SCAN+rVV10 relaxed, and moved no atom."], "by_quantity": ["formation energy, cohesive energy: RPA"], "in_general": "Exact exchange plus correlation in the random-phase approximation (RPA), on r²SCAN's orbitals, for the relaxed crystal, its elements and most free atoms, without vibrations. It takes metals and magnets. In our tests it missed 41 measured formation enthalpies by 0.05 eV per atom on average, and r²SCAN by 0.07. Twelve light insulators' cohesive energies were 0.1 to 0.4 eV per atom below the measurements in Goldzak et al. (2022). VASP gives the exchange and correlation energies. In a second check, our DFT code repeats them for the crystal and most elements, but no free atom. Our own scripts combine and extrapolate runs with several cutoffs, k-meshes, boxes and frozen cores.", "caveats": ["In our tests the RPA bound most nonmagnetic oxides and fluorides too weakly, usually by under 0.1 eV per atom, and at worst by about 0.2.", "The error is judged from the changes with the k-mesh and from tests against a second program. The cohesive energy's error also has an allowance for the free atoms, which is largest, and partly a guess, for an open d shell. Both errors leave out the RPA's own error.", "The RPA's orbitals, r²SCAN's and not PBEsol's, were chosen here partly because they matched measured energies and volumes slightly better, in tests that may have included this crystal."]}, "notes": ["VASP calculated the energy by the RPA, with exact exchange, on r²SCAN's orbitals, for the structure that r²SCAN+rVV10 relaxed, and moved no atom.", "The exact exchange has a correction for the frozen outer core of Se, from separate runs with and without those shells in the valence.", "The error is judged from the changes with the k-mesh and from tests against a second program. The cohesive energy's error also has an allowance for the free atoms, which is largest, and partly a guess, for an open d shell. Both errors leave out the RPA's own error. Between two forms of one formula the elements cancel, which usually leaves an error of 0.01 to 0.025 eV per atom. The calculations went as far as 16 k-points for SeO₂, with reduced cutoffs on the finest mesh."], "caution": "Some of these results are doubtful; see the notes after them.", "values": {"formation_energy_by_the_RPA_in_eV_per_atom": -0.75, "cohesive_energy_by_the_RPA_in_eV_per_atom": 3.18}, "structure": {"cell": {"a": 8.283, "c": 5.065}, "sites": [["Se", "8h", 0.1352, 0.207, 0], ["O", "8g", 0.3622, 0.8622, 0.25], ["O", "8h", 0.0586, 0.8278, 0]], "relaxed_in": "r²SCAN+rVV10", "starting_structure": "a measured one from the Crystallography Open Database"}, "notes_on_the_results": {"notes": ["Formation energy by the RPA: −0.75 ± 0.03 eV per atom, from trigonal Se (space group P3_121) and O₂ molecules, whose energies were found beforehand. Solid Se is as r²SCAN+rVV10 relaxed it.", "r²SCAN+rVV10 itself gives a formation energy of −0.753 eV per atom. In our tests the RPA bound most nonmagnetic oxides and fluorides too weakly, usually by under 0.1 eV per atom, and at worst by about 0.2.", "Cohesive energy by the RPA: 3.18 ± 0.05 eV per atom, from free atoms, without zero-point motion. For comparison, it gives 2.37 for trigonal Se and 2.46 for O₂ molecules, in eV per atom.", "r²SCAN+rVV10 itself gives a cohesive energy of 3.55 eV per atom. On the same structure as the RPA, exact exchange alone gives 0.6 eV per atom."], "on_the_method": {"caveats": ["This run leaves out the correlation of the outer core of Se, which matters in bonds to O or F, and its stated errors have no allowance for that. In our one test, on a compound of Se(VI), VASP's RPA bound it 0.25 eV for each Se more strongly than a run that includes it, and Se(IV) wasn't tested."], "uncertainty_of_the_calculation": {"formation energy": "0.03 eV per atom", "cohesive energy": "0.05 eV per atom"}}}, "run_times": {"this_calculation": ["Choice of k-meshes: 2 s on 4 vCPUs (AMD EPYC).", "VASP, r²SCAN ground state, 4 runs (24 atoms): from 40 s (2 k-points) to 4.5 min (6×6×6 k-mesh) on 16 vCPUs, summing to 8.2 min.", "VASP, RPA@r²SCAN total energy with its ground state (24 atoms, 2 k-points, 540 eV cutoff, all bands, 360 eV response cutoff): 2.4 h on 32 vCPUs (Intel Xeon).", "VASP, EXX@r²SCAN energy with its ground state, 2 runs (24 atoms, 2 k-points): 37 s to 2.1 min each on 16 vCPUs (AMD EPYC).", "VASP, RPA@r²SCAN total energy at reduced cutoffs with its ground state (24 atoms, 2 k-points, 400 eV cutoff, bands to 220 eV, 150 eV response cutoff): 7.5 min on 16 vCPUs (AMD EPYC).", "VASP, RPA@r²SCAN total energy at reduced cutoffs with its ground state, 2 runs (24 atoms, 400 eV cutoff, bands to 220 eV, 150 eV response cutoff): 24 min (2×2×2 k-mesh) and 79 min (16 k-points) on 32 vCPUs (Intel Xeon).", "Together these used 136 vCPU-hours."]}}